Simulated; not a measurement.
{"formula": "TaWRh6", "space_group": "P4/mmm", "property": "relaxed structure and formation energy", "method": {"name": "r²SCAN", "program": "dft", "known_error": "On alloys and other crystals with few anions or none in our tests, it missed measured formation enthalpies by 0.05 eV per atom and volumes by 1.5% on average. Its competing phases and elements may have used any of our builds. Put on one zero, their energies agreed within 0.13 meV per atom in nine of ten, but about one magnetic run in fifty ended in another state."}, "notes": ["A learned potential took the relaxation's first steps, and DFT finished it. No distortion of lower symmetry was looked for, except any that an order of spins or orbitals brings, so the crystal may be unstable against one.", "The values with spin–orbit coupling rest on a further run, with no atom moved. All the others leave it out.", "The hull is built from a list of measured and predicted phases of these elements, in the same method. Most of those were relaxed by a learned potential and then loosely by DFT, which in a few left the potential's cell as it was.", "In our tests the cohesive energies of 22 transition metals missed by 0.4 eV per atom on average, and a compound carries its elements' errors in proportion.", "The states at the Fermi level are averaged over about 0.1 eV.", "A label such as Rh1 counts that element's sites, in the structure's order.", "The formation energy is relative to bcc Ta, bcc W and fcc Rh.", "Our list of phases has no other structure of this formula, so none was compared."], "values": {"formation_energy_eV_per_atom": -0.448, "energy_above_hull_meV_per_atom": 16, "cohesive_energy_eV_per_atom": 6.52, "band_gap_eV": 0.0, "states_at_fermi_level_per_eV_per_atom": 0.55, "unenhanced_sommerfeld_coefficient_mJ_per_K2_per_mol_of_atoms": 1.29, "density_g_per_cm3": 14.31, "volume_Å3_per_atom": 14.25, "magnetic_order": "none", "formation_energy_with_spin_orbit_eV_per_atom": -0.445, "band_gap_with_spin_orbit_eV": 0.0, "states_at_fermi_level_with_spin_orbit_per_eV_per_atom": 0.54, "dimensions_of_bonding": 3, "is_polar": false, "nearest_neighbours_Å": {"Rh–Rh": 2.68, "W–Rh": 2.7, "Ta–Rh": 2.72}, "neighbours": {"Ta": "12 Rh (4 at 2.72 and 8 at 2.74 Å) [cuboctahedron]", "W": "12 Rh (8 at 2.70 and 4 at 2.72 Å) [cuboctahedron]", "Rh1": "8 Rh at 2.72 Å, 2 Ta at 2.72 Å and 2 W at 2.72 Å [cuboctahedron]", "Rh2": "8 Rh (2 at 2.68, 4 at 2.72 and 2 at 2.76 Å), 2 W at 2.70 Å and 2 Ta at 2.74 Å [cuboctahedron]"}, "shortest_distances_of_other_pairs_Å": {"Ta–Ta": 3.85, "W–W": 3.85, "Ta–W": 3.85}, "lowest_mixture_of_other_formulas": [{"formula": "TaRh3", "space_group": "Pm-3m", "share_of_atoms": 0.5, "formation_energy_eV_per_atom": -0.649, "structure_is_from": "the Materials Project"}, {"formula": "WRh3", "space_group": "P6_3/mmc", "share_of_atoms": 0.5, "formation_energy_eV_per_atom": -0.28, "structure_is_from": "the Materials Project"}], "energy_above_that_mixture_meV_per_atom": 16}, "structure": {"cell": {"a": 5.443, "c": 3.848}, "sites": [["Ta", "1a", 0, 0, 0], ["W", "1c", 0.5, 0.5, 0], ["Rh", "2f", 0, 0.5, 0], ["Rh", "4k", 0.2536, 0.2536, 0.5]], "relaxed_in": "r²SCAN", "before_relaxation": {"source": "a calculated one from the Alexandria database", "space_group": "P4/mmm", "cell": {"a": 5.491, "c": 3.885}, "sites": [["Ta", "1a", 0, 0, 0], ["W", "1c", 0.5, 0.5, 0], ["Rh", "2f", 0, 0.5, 0], ["Rh", "4k", 0.2531, 0.2531, 0.5]]}}, "notes_on_the_results": {"notes": ["No lower state came from starting with parallel spins."]}, "run_times": {"relaxation_and_ground_state": ["The learned potential PET-MAD, first guess at the structure, which DFT may not use (8 atoms): 11 s on 4 vCPUs (AMD EPYC).", "r²SCAN single point, 5 runs (8 atoms): from 8 s (72 k-points, spin-polarised) to 16 s (784 k-points) on 4 vCPUs (AMD EPYC), summing to 56 s.", "r²SCAN relaxation (8 atoms, 320 k-points, 5 steps): 12 s on 4 vCPUs (AMD EPYC).", "r²SCAN single point with band energies (8 atoms, 350 k-points, bands at 194 k-points): 16 s on 4 vCPUs (AMD EPYC).", "r²SCAN single point with density of states (8 atoms, 250 k-points, 2,000-point k-mesh for the density of states): 16 s on 4 vCPUs (AMD EPYC).", "r²SCAN+SOC single point with density of states (8 atoms, 250 k-points, 2,000-point k-mesh for the density of states): 20 s on 16 vCPUs (AMD EPYC).", "Together these used 13 vCPU-minutes."]}}